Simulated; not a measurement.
{"formula": "Zr2BiSb", "space_group": "P6_3/mmc", "property": "plasma frequency and Fermi velocity", "method": {"name": "r²SCAN+rVV10", "program": "The DFT code and BoltzTraP2 26.3.1", "known_error": "In our tests on 28 metals, its plasma frequencies missed the measured ones by 13% in the median and were mostly too high, most of all in the magnets Fe and FeSn, at 1.7 and 2.6 times the measured."}, "notes": ["BoltzTraP2 interpolated the bands from 1472 irreducible k-points. The sums over the Fermi surface are at 300 K, without spin–orbit coupling. The plasma frequency is Drude's, unscreened. All electrons are taken to have one mean free path λ, which isn't calculated. Correlations that make electrons heavier are left out."], "values": {"plasma_frequency_eV": 2.32, "rms_fermi_velocity_1e5_m_per_s": 3.75, "resistivity_times_mean_free_path_1e-16_ohm_m2": 36.6, "lowest_plasma_frequency_eV": 1.91, "highest_plasma_frequency_eV": 2.5, "resistivity_times_mean_free_path_along_best_axis_1e-16_ohm_m2": 32.4, "resistivity_times_mean_free_path_along_worst_axis_1e-16_ohm_m2": 49.4}, "structure": {"cell": {"a": 4.147, "c": 13.692}, "sites": [["Zr", "4f", "1/3", "2/3", 0.6137], ["Bi", "2c", "1/3", "2/3", 0.25], ["Sb", "2a", 0, 0, 0]], "relaxed_in": "r²SCAN+rVV10", "starting_structure": "a calculated one from the Alexandria database"}, "ground_state": {"method": "r²SCAN+rVV10", "program": "dft", "energy_above_hull_meV_per_atom": 39, "magnetic_order": "none"}, "notes_on_the_results": {"notes": ["The plasma frequency is 2.50 eV in the ab plane and 1.91 along c, with a root mean square of 2.32. On their own k-mesh, these sums have 0.37 states per eV and atom at the Fermi level.", "The resistivity times λ is 32.4 × 10⁻¹⁶ Ω m² in the ab plane and 49.4 along c, with a harmonic mean of 36.6."]}, "run_times": {"this_property": ["r²SCAN+rVV10 single point with band energies (8 atoms, 300 k-points, bands at 48 k-points): 10 s on 4 vCPUs (AMD EPYC).", "r²SCAN+rVV10 single point with band energies, 8 runs (8 atoms, 300 k-points): from 8 s (bands at 90 k-points) to 33 s (bands at 1,472 k-points) on 16 vCPUs (AMD EPYC), summing to 1.9 min.", "BoltzTraP2, band interpolation and Boltzmann transport, 5 runs (8 atoms): from 4 s (8 bands, 48 irreducible k-points) to 24 s (8 bands, 1,472 irreducible k-points) on 4 vCPUs (AMD EPYC), summing to 45 s.", "Together these used 34 vCPU-minutes."]}}